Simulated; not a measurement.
{"formula": "AgB2S4O16", "space_group": "P-1", "property": "surface energy and band edges", "of": {"face": "(1 0 0)", "termination": "O, with SO2 at 1.28 Å beneath it as cut"}, "method": {"name": "r²SCAN on a slab, with HSE06 for the band edges that are marked so", "program": "dft", "known_error": "Magnets with a gap are untested, and on ten faces of other crystals ionisation energies were on average 0.8 eV too low in r²SCAN and 0.4 eV off in HSE06, and up to 1.7 and 1.1 too low."}, "notes": ["The slab was started in the crystal's magnetic order, and no other was tried at the face.", "The moments are sizes, for each element's outermost atoms, however deep those lie. Each is within a sphere whose radius is about 0.4 of its atom's shortest bond, so a change in that bond at the face changes the value by that alone.", "The cut isn't flat, but goes round some atoms.", "The cut breaks 3.5 Ag–O (2.56 Å) bonds per nm², for the two new faces together.", "The slab's atoms weren't shaken in DFT, so any distortion that orders the orbitals at the face may have been missed. In our tests with a U on six faces whose ions have a choice of orbitals, shaking lowered two surface energies, by 12 and 23%.", "The slab is bare and stoichiometric. A learned potential (PET-OMat) chose its cut and starting positions, from which r²SCAN relaxed it, with its middle held. A reconstruction may have been missed.", "The remaining notes are on the crystal's structure and ground state.", "r²SCAN can choose the wrong magnetic order, or give one to a crystal that really has none."], "caution": "Some of these results are doubtful; see the notes after them.", "structure": {"cell": {"a": 5.533, "b": 7.157, "c": 8.347, "alpha": 74.27, "beta": 69.74, "gamma": 85.89}, "sites": [["Ag", "1a", 0, 0, 0], ["B", "2i", 0.1031, 0.2705, 0.4766], ["S", "2i", 0.0865, 0.4361, 0.7351], ["S", "2i", 0.2686, 0.9943, 0.2981], ["O", "2i", 0.0804, 0.0784, 0.2137], ["O", "2i", 0.0769, 0.7063, 0.1082], ["O", "2i", 0.1152, 0.4334, 0.3237], ["O", "2i", 0.1668, 0.7965, 0.429], ["O", "2i", 0.2174, 0.3328, 0.5888], ["O", "2i", 0.2772, 0.5375, 0.7574], ["O", "2i", 0.2793, 0.1198, 0.4172], ["O", "2i", 0.478, 0.0326, 0.8117]], "relaxed_in": "r²SCAN", "starting_structure": "a guess, made by putting other elements into another crystal's structure, and relaxing or resizing it with learned potentials", "slab": {"atoms": 69, "thickness_A": 15.6, "surface_cell": {"a": 7.16, "b": 8.35, "gamma": 74.3}}}, "values": {"surface_energy_J_per_m2": 0.086, "ionisation_energy_eV": 8.94, "electron_affinity_eV": 7.95, "ionisation_energy_hse06_eV": 9.97, "electron_affinity_hse06_eV": 7.56, "gap_at_face_eV": 0.99, "tensile_surface_stress_averaged_over_directions_N_per_m": 0.1, "outer_atoms_move_out_from_slab_middle_A": {"O": -0.05}, "moment_within_spheres_of_topmost_atoms_μB": {"Ag": 0.52}, "their_moment_within_spheres_in_the_crystal_μB": {"Ag": 0.54}}, "ground_state": {"method": "r²SCAN", "program": "dft", "energy_above_hull_meV_per_atom": 0, "magnetic_order": "ferromagnetic", "kind_of_order_is_decided_in_this_method": false}, "notes_on_the_results": {"notes": ["The face is weakly bound and r²SCAN lacks long-range dispersion forces, so its surface energy may be too low.", "The remaining notes are on the crystal's structure and ground state.", "The magnetic order is undecided, since the lowest states are too close to rank with confidence.", "The gap depends on the order: in r²SCAN and on the same k-points, another state, with opposed spins and no net moment, has a gap that is 0.06 eV wider.", "Without a U, the gap in r²SCAN of a compound with moments on an open d shell can be several times too narrow."]}, "run_times": {"this_property": ["The learned potential PET-OMat, first guess at the structure, which DFT may not use (23 atoms): 12 s on 4 vCPUs (Intel Xeon).", "The learned potential PET-OMat, screening and relaxations of candidate slabs, 3 runs (at most 96 atoms): from 2.2 min (1 face) to 18 min (15 faces) on 16 vCPUs, summing to 24 min.", "r²SCAN relaxation in a fixed cell, 7 runs (spin-polarised, cell with vacuum): from 45 s (46 atoms, 12 k-points, 9 steps) to 9.6 min (115 atoms, 24 k-points, 10 steps) on 16 vCPUs, summing to 33 min.", "r²SCAN single point, 12 runs (spin-polarised): from 14 s (46 atoms, 6 k-points, cell with vacuum) to 4.8 min (115 atoms, 40 k-points, cell with vacuum) on 16 vCPUs, summing to 18 min.", "r²SCAN single point with band energies, 5 runs (spin-polarised): from 9 s (23 atoms, 36 k-points, bands at 1 k-point) to 8.4 min (115 atoms, 40 k-points, bands at 17 k-points, cell with vacuum) on 16 vCPUs, summing to 15 min.", "HSE06 single point with band energies (23 atoms, 36 k-points, bands at 4 k-points, spin-polarised): 47 s on 16 vCPUs (AMD EPYC).", "HSE06 single point, 3 runs (spin-polarised, cell with vacuum): from 96 s (46 atoms, 6 k-points) to 6.8 min (69 atoms, 6 k-points) on 16 vCPUs (AMD EPYC), summing to 11 min.", "Together these used 27 vCPU-hours.", "These runs were for 3 cuts of its faces together."]}}